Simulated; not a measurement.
{"subject": "A step of wet etching: the Si–O bond of Si(CH₃)(OH)₂–OSiH₃, attacked in water by water, helped by ethylenediamine, with 3 further water molecules", "context": "The cluster is a free molecule that stands for one site of a low-k organosilicate, with no lattice to hold it. The etchant is met in amine etchants and strippers. Clusters and etchants are crossed systematically, so this needn't be a workable etch, and one step's rate isn't a film's etch rate.", "cluster_smiles": "C[Si:1](O)(O)[O:2][SiH3]", "etchant_smiles": "[OH2:3].NCCN", "numbered_atoms": "1 is the centre, 2 leaves it, and 3 or an atom like it attacks. Protons on N, O, S and halogens are free to move, so the names are of the starting forms.", "total_charge": 0, "method": {"search": "A learned potential (OrbMol-v2), with a correction for the solvent that we fitted to DFT, searched at random for the complexes, intermediates and saddles, with protons passing directly or by way of the other molecules. It kept only paths on which the named etchant breaks the named bond, though a water may bind the centre too, and which leave the cluster's other bonds whole. So an attack by another of the molecules, on another bond or on a capping group may be faster. Most of that search ran on a quicker network that we taught to copy the potential, which then refined the lowest. All structures are closed shells, so no path by way of radicals, or of the solid's own electrons and holes, was searched.", "structures_and_vibrations": "B3LYP-D4 in PySCF, in a C-PCM continuum of water with SMD's radii (but at least 2 Å for metals), then converged the lowest candidates, followed each saddle downhill to both its ends by relaxations in short steps, and gave the vibrations, by differences of its forces. Its basis is def2-SVP on H to F, and def2-TZVP on heavier atoms without the main groups' f functions, with diffuse functions on N, chalcogens and halogens. Every structure, vibration and energy here is from DFT or beyond. ", "energies": "Final energies are single points by PySCF, in the def2-TZVPD basis with density fitting, in SMD's continuum of water at 25 °C, with SMD18's radii for Br and I and at least 2 Å for each metal. Elements past Kr have def2's scalar-relativistic core potentials, and there is no other relativity, no spin–orbit coupling and no counterpoise correction. The second continuum is C-PCM, with 1.2 times the van der Waals radii (1.32 Å for H, and at least 2.4 Å for metals) and no surface tensions. The values in a vacuum are on the same structures. There most ions with two or more negative charges don't bind their last electrons, which only the basis holds in. CCSD(T) is a composite estimate of its basis limit in a vacuum, with ωB97M-V's solvation energy added: Hartree–Fock in quadruple zeta, MP2's correlation extrapolated from triple and quadruple zeta (both by PySCF), and Psi4's DLPNO-CCSD(T) less its local MP2 in triple zeta, with its normal cut-offs, but for a tight one on pairs and looser ones on triples. The bases are jun-cc-pV(n+d)Z for H, B to F and Al to Cl, cc-pwCVnZ for the d block, and aug-cc-pwCVnZ less its highest diffuse shell for the heavier p block, with core potentials from Cu on. The d block's outer cores and the heavier p block's d shells are correlated, and other cores are frozen. On 14 small reactions of ours, the local approximation was 0.014 eV (0.6% of their mean size) from canonical CCSD(T) on average, and at most 0.04 eV (3%), and bound every complex a little too weakly.", "charges_and_bond_orders": "Charges, Wiberg's bond orders (both in intrinsic atomic orbitals) and frontier levels are ωB97M-V's in SMD. Atoms are numbered by their lines in that point's own structure, and angles are in degrees.", "free_energies": "A free energy adds to each method's energy the zero-point and thermal terms of a rigid rotor and harmonic oscillator, with Grimme's free-rotor entropy for soft modes, at 1 mol/L. Each state is the lowest arrangement that was found for it, with no symmetry number or entropy of conformers, so values are for one bond. Changes of conformer and of hydrogen bonds, the moves of protons away from an intermediate's centre or within the reactants' and products' complexes, and a metal's uptake of water are all taken to be fast.", "barriers_and_rates": "The barrier is the largest rise in free energy along the path, from the separate reactants, their complex, or any intermediate that is reached before that rise's top. B3LYP-D4, with estimated thermal terms, judges which minima off the path are so reached. But where such a minimum seemed deep enough to raise the barrier, and its way in lay within about 30 kJ/mol of that top, ωB97M-V at 25 °C settles it for all methods. Every method's barrier is along the path that is lowest by ωB97M-V, which needn't be its own lowest. Rates are Eyring's, with no tunnelling or recrossing. The continuum is that of pure water at 25 °C at every temperature, which is a rough stand-in for a hot or concentrated bath, and its own entropy is counted in the energy. Bringing molecules together costs a gas's entropy here, so a barrier from the separate reactants probably grows too fast with temperature, by roughly 15 kJ/mol in 100 K, and these rates give no reliable activation energy."}, "known_errors": "These calculations missed their check against measurements, in every method. On 31 measured rates of molecules in water, ωB97M-V's barriers are 13 kJ/mol (17%) off on average, which is over a hundredfold in rate. It orders 49 of 53 clearly different pairs of molecules' rates rightly, but its differences are about as far off as the measured ones are large. Against 19 etch rates of Si, Ge and their compounds, each taken as one site's barrier, it's 27 kJ/mol (30%) off, and orders only 16 of 21 clear pairs rightly, so it doesn't predict selectivities. Its 22 activation energies are 30 kJ/mol (51%) too low on average. No molecule tested an oxidation, fluoride's attack on Si, or any bond of Si or Ge but Si–O, and nothing tested HfO₂, ZrO₂, a low-k film or any III–V compound but AlN. For Si–O bonds, ωB97M-V's barriers are 13 kJ/mol (19%) too high on average for four methylsiloxanes with H₃O⁺ and OH⁻, but 30 (30%) too low against six etch rates of silica. Water's own path also runs in such a bath, so a barrier above water's doesn't mean that this etchant slows the step. In our own tests, three new searches in place of the one, with an earlier and less thorough way of following them up, moved 102 barriers by 4 kJ/mol (6%) on average, 13 of them by over 10, and by at most 26. Converging and vibrating the structures again in a triple-zeta basis on every atom moved 21 smaller cases' barriers by 1.2 kJ/mol (1.4%) on average, and by at most 4. The forces leave out the grid's response. Adding it, on a finer grid, moved 34 structures' free energies by 0.3 kJ/mol on average (0.4% of a typical barrier), and by at most 3.", "separate_reactants": {"about": "The zero of every level is the cluster alone at 1 mol/L, and the etchant together with its waters at 1 mol/L, each in the continuum.", "cluster": {"centre": "Si2", "centre's_charge": 1.86, "centre's_neighbours": [{"atoms": "Si2–O5", "group": "O(Si), which leaves", "length_ang": 1.635, "bond_order": 0.72, "charge": -1.02, "hydrogen_bonds_accepted": 0}, {"atoms": "Si2–C1", "group": "CH₃", "length_ang": 1.839, "bond_order": 0.8, "charge": -0.94, "angle_from_the_leaving_atom": 112}, {"atoms": "Si2–O3", "group": "OH", "length_ang": 1.648, "bond_order": 0.75, "charge": -0.91, "hydrogen_bonds_accepted": 0, "angle_from_the_leaving_atom": 110}, {"atoms": "Si2–O4", "group": "OH", "length_ang": 1.653, "bond_order": 0.74, "charge": -0.92, "hydrogen_bonds_accepted": 0, "angle_from_the_leaving_atom": 104}], "highest_filled_eV": -10.98, "lowest_empty_eV": 0.73}, "etchant_with_its_waters": {"molecules": "C₂H₈N₂ + 4 H₂O", "highest_filled_eV": -9.673}}, "mechanism": "associative: the centre takes a new group, and the bond breaks afterwards", "lowest_path_found": [{"point": "the reactants' complex", "molecules": "Si₂CH₇O₃⁻ + C₂H₉N₂⁺ + 4 H₂O", "free_energy_at_25_C_kJ_per_mol": {"ωB97M-V": 3.6, "PBE0-D3(BJ)": -5.2, "r²SCAN-D4": -6.0, "LC-ωPBE-D3(BJ)": 0.1, "ωB97M-V in C-PCM": 4.4}, "energy_without_thermal_terms_by_ωB97M-V_kJ_per_mol": -59.1, "centre": "Si2", "centre's_charge": 1.78, "centre's_neighbours": [{"atoms": "Si2–O5", "group": "O(Si), which leaves", "length_ang": 1.671, "bond_order": 0.66, "charge": -1.02, "hydrogen_bonds_accepted": 0}, {"atoms": "Si2–C1", "group": "CH₃", "length_ang": 1.858, "bond_order": 0.77, "charge": -0.94, "angle_from_the_leaving_atom": 106}, {"atoms": "Si2–O3", "group": "OH", "length_ang": 1.656, "bond_order": 0.74, "charge": -0.97, "hydrogen_bonds_accepted": 0, "angle_from_the_leaving_atom": 106}, {"atoms": "Si2–O4", "group": "O", "length_ang": 1.607, "bond_order": 0.89, "charge": -1.04, "hydrogen_bonds_accepted": 3, "angle_from_the_leaving_atom": 110}]}, {"point": "saddle 1", "what": "Between the two ends of its descents, Si2–O12 forms, H19 moves from N8 to O4 and H33 moves from O12 to N11.", "unstable_mode_per_cm": "700i", "that_mode_mostly_changes": ["N11–H33", "O12–H33"], "free_energy_at_25_C_kJ_per_mol": {"ωB97M-V": 54.7, "PBE0-D3(BJ)": 52.4, "r²SCAN-D4": 44.2, "LC-ωPBE-D3(BJ)": 52.7, "ωB97M-V in C-PCM": 54.7}, "energy_without_thermal_terms_by_ωB97M-V_kJ_per_mol": -4.6, "centre": "Si2", "centre's_charge": 1.76, "centre's_neighbours": [{"atoms": "Si2–O5", "group": "O(Si), which leaves", "length_ang": 1.725, "bond_order": 0.59, "charge": -1.03, "hydrogen_bonds_accepted": 0}, {"atoms": "Si2–C1", "group": "CH₃", "length_ang": 1.869, "bond_order": 0.78, "charge": -0.91, "angle_from_the_leaving_atom": 98}, {"atoms": "Si2–O3", "group": "OH", "length_ang": 1.694, "bond_order": 0.68, "charge": -0.88, "hydrogen_bonds_accepted": 1, "angle_from_the_leaving_atom": 92}, {"atoms": "Si2–O4", "group": "OH", "length_ang": 1.673, "bond_order": 0.7, "charge": -0.87, "hydrogen_bonds_accepted": 2, "angle_from_the_leaving_atom": 93}, {"atoms": "Si2–O12", "group": "OH₂", "length_ang": 2.053, "bond_order": 0.34, "charge": -0.8, "hydrogen_bonds_accepted": 0, "angle_from_the_leaving_atom": 174}], "other_changing_bonds": [{"atoms": "O4–H19", "length_ang": 1.02, "bond_order": 0.67}, {"atoms": "N11–H33", "length_ang": 1.34, "bond_order": 0.39}, {"atoms": "O12–H33", "length_ang": 1.174, "bond_order": 0.47}]}, {"point": "intermediate 1", "what": "an adduct", "molecules": "Si₂CH₉O₄⁻ + C₂H₉N₂⁺ + 3 H₂O", "free_energy_at_25_C_kJ_per_mol": {"ωB97M-V": 44.9, "PBE0-D3(BJ)": 45.4, "r²SCAN-D4": 39.7, "LC-ωPBE-D3(BJ)": 45.4, "ωB97M-V in C-PCM": 46.5}, "energy_without_thermal_terms_by_ωB97M-V_kJ_per_mol": -28.7, "centre": "Si2", "centre's_charge": 1.75, "centre's_neighbours": [{"atoms": "Si2–O5", "group": "O(Si), which leaves", "length_ang": 1.797, "bond_order": 0.52, "charge": -1.05, "hydrogen_bonds_accepted": 0}, {"atoms": "Si2–C1", "group": "CH₃", "length_ang": 1.886, "bond_order": 0.76, "charge": -0.91, "angle_from_the_leaving_atom": 93}, {"atoms": "Si2–O3", "group": "OH", "length_ang": 1.712, "bond_order": 0.66, "charge": -0.89, "hydrogen_bonds_accepted": 1, "angle_from_the_leaving_atom": 88}, {"atoms": "Si2–O4", "group": "OH", "length_ang": 1.689, "bond_order": 0.69, "charge": -0.9, "hydrogen_bonds_accepted": 1, "angle_from_the_leaving_atom": 91}, {"atoms": "Si2–O12", "group": "OH", "length_ang": 1.84, "bond_order": 0.48, "charge": -0.85, "hydrogen_bonds_accepted": 2, "angle_from_the_leaving_atom": 172}]}, {"point": "saddle 2", "what": "Between the two ends of its descents, Si2–O5 breaks.", "unstable_mode_per_cm": "163i", "that_mode_mostly_changes": ["Si2–O5"], "free_energy_at_25_C_kJ_per_mol": {"ωB97M-V": 61.2, "PBE0-D3(BJ)": 60.6, "r²SCAN-D4": 55.7, "LC-ωPBE-D3(BJ)": 62.2, "ωB97M-V in C-PCM": 61.2}, "energy_without_thermal_terms_by_ωB97M-V_kJ_per_mol": -10.9, "centre": "Si2", "centre's_charge": 1.78, "centre's_neighbours": [{"atoms": "Si2–O5", "group": "O(Si), which leaves", "length_ang": 2.253, "bond_order": 0.24, "charge": -1.04, "hydrogen_bonds_accepted": 1}, {"atoms": "Si2–C1", "group": "CH₃", "length_ang": 1.867, "bond_order": 0.78, "charge": -0.92, "angle_from_the_leaving_atom": 86}, {"atoms": "Si2–O3", "group": "OH", "length_ang": 1.656, "bond_order": 0.73, "charge": -0.9, "hydrogen_bonds_accepted": 1, "angle_from_the_leaving_atom": 84}, {"atoms": "Si2–O4", "group": "OH", "length_ang": 1.685, "bond_order": 0.69, "charge": -0.89, "hydrogen_bonds_accepted": 1, "angle_from_the_leaving_atom": 78}, {"atoms": "Si2–O13", "group": "OH", "length_ang": 1.712, "bond_order": 0.64, "charge": -0.95, "hydrogen_bonds_accepted": 0, "angle_from_the_leaving_atom": 171}]}, {"point": "the products' complex", "molecules": "SiCH₆O₃ + C₂H₉N₂⁺ + SiH₃O⁻ + 3 H₂O", "free_energy_at_25_C_kJ_per_mol": {"ωB97M-V": 12.4, "PBE0-D3(BJ)": 1.0, "r²SCAN-D4": -4.1, "LC-ωPBE-D3(BJ)": 9.0, "ωB97M-V in C-PCM": 12.0}, "energy_without_thermal_terms_by_ωB97M-V_kJ_per_mol": -52.6, "centre": "Si2", "centre's_charge": 1.81, "centre's_neighbours": [{"atoms": "Si2–O5", "group": "O(Si), which leaves", "length_ang": 3.517, "bond_order": 0, "charge": -1.04, "hydrogen_bonds_accepted": 3}, {"atoms": "Si2–C1", "group": "CH₃", "length_ang": 1.845, "bond_order": 0.81, "charge": -0.94}, {"atoms": "Si2–O3", "group": "OH", "length_ang": 1.652, "bond_order": 0.74, "charge": -0.93, "hydrogen_bonds_accepted": 1}, {"atoms": "Si2–O4", "group": "OH", "length_ang": 1.648, "bond_order": 0.75, "charge": -0.92, "hydrogen_bonds_accepted": 1}, {"atoms": "Si2–O12", "group": "OH", "length_ang": 1.651, "bond_order": 0.76, "charge": -0.94, "hydrogen_bonds_accepted": 0}], "imaginary_modes_counted_as_real_per_cm": ["13i"]}], "barrier": {"at_25_C_kJ_per_mol": {"ωB97M-V": 61.2, "PBE0-D3(BJ)": 65.8, "r²SCAN-D4": 61.7, "LC-ωPBE-D3(BJ)": 62.2, "ωB97M-V in C-PCM": 61.2}, "range_over_the_methods_kJ_per_mol": 4.6, "that_range_as_percent_of_ωB97M-V's_barrier": 8, "by_ωB97M-V_it_runs": "from the separate reactants to saddle 2", "its_parts_by_ωB97M-V_kJ_per_mol": {"energy_in_a_vacuum": -0.4, "the_continuum": -10.6, "zero_point_energy": 14.2, "thermal_enthalpy": -3.4, "minus_T_times_entropy": 61.3}, "the_same_rise_by_the_structures'_B3LYP-D4_kJ_per_mol": 58.9}, "rates": [{"celsius": 25, "barrier_by_ωB97M-V_kJ_per_mol": 61.2, "log10_of_the_rate_per_second_with_1_mol_per_L_of_etchant": {"ωB97M-V": 2.1, "PBE0-D3(BJ)": 1.3, "r²SCAN-D4": 2.0, "LC-ωPBE-D3(BJ)": 1.9, "ωB97M-V in C-PCM": 2.1}, "log10_of_the_dilute_rate_constant_from_the_separate_reactants_by_ωB97M-V_L_per_mol_s": 2.1}, {"celsius": 80, "barrier_by_ωB97M-V_kJ_per_mol": 72.4, "log10_of_the_rate_per_second_with_1_mol_per_L_of_etchant": {"ωB97M-V": 2.2, "PBE0-D3(BJ)": 2.2, "r²SCAN-D4": 3.0, "LC-ωPBE-D3(BJ)": 2.0, "ωB97M-V in C-PCM": 2.2}}], "net_reaction": {"about": "That bond's reaction with the neutral reagent, between separate molecules in the continuum with no explicit water, each at 1 mol/L but for water, which is pure. Against eight measured equilibria, ωB97M-V's net reactions are 28 kJ/mol (109%) too favourable for the four in which HF replaces a borate's OH, and 6 (47%) off on average for the rest.", "smiles": "C[Si](O)(O)O[SiH3] + O >> C[Si](O)(O)O + O[SiH3]", "free_energy_at_25_C_kJ_per_mol": {"ωB97M-V": 4.8, "PBE0-D3(BJ)": 5.0, "r²SCAN-D4": 4.0, "LC-ωPBE-D3(BJ)": 6.6, "CCSD(T)": 6.9, "ωB97M-V in C-PCM": 5.6}, "energy_without_thermal_terms_by_ωB97M-V_kJ_per_mol": 19.6}, "other_saddles_or_held_points": {"about": "These are the structures' own B3LYP-D4 energies, with no thermal terms, above the reactants' complex. None is on the paths above.", "list": [{"between": ["the reactants' complex", "an adduct"], "is_a_saddle": true, "energy_kJ_per_mol": 75.3, "changing_bonds_ang": ["Si–O 2.23"]}, {"between": ["intermediate 1", "an adduct"], "is_a_saddle": true, "energy_kJ_per_mol": 77.4, "changing_bonds_ang": ["N–H 1.35", "O–H 1.17"]}]}, "starts_in_the_search": 10693, "series": ["Si–OSiH₃, with OH or CH₃ on the centre, in which what changes is the number of CH₃ groups on the centre", "Si(OH)₂R–OSiH₃, in which what changes is the group R on the centre", "Si(CH₃)(OH)₂–OSiH₃ with each etchant"], "structures_ang": {"the separate cluster": ["C -0.397 -0.706 -1.971", "Si 0.187 -0.639 -0.228", "O 1.637 -1.423 -0.179", "O -0.876 -1.294 0.856", "O 0.368 0.902 0.288", "Si 0.000 2.008 1.450", "H -0.552 -1.749 -2.290", "H -1.351 -0.166 -2.078", "H 0.341 -0.245 -2.646", "H 2.095 -1.509 0.671", "H -1.137 -2.221 0.750", "H 0.542 1.575 2.761", "H 0.614 3.298 1.059", "H -1.471 2.168 1.558"], "the reactants' complex": ["C -1.216 2.876 2.201", "Si -0.554 1.229 1.652", "O -1.736 0.081 1.809", "O 0.056 1.232 0.165", "O 0.633 0.832 2.759", "Si 1.778 -0.300 3.060", "O -1.386 1.728 -1.960", "N 0.537 -1.144 -1.060", "C -0.203 -2.305 -0.502", "C -1.662 -2.332 -0.936", "N -2.402 -1.126 -0.536", "O 2.627 1.661 -0.113", "O 3.386 -0.905 -0.636", "O -0.377 -0.170 -3.646", "H -2.017 3.216 1.525", "H -0.422 3.640 2.199", "H -1.633 2.820 3.220", "H 1.563 -1.249 -0.939", "H 0.337 -1.003 -2.069", "H 1.630 -1.470 2.157", "H 1.651 -0.761 4.466", "H 3.131 0.279 2.871", "H -0.835 1.604 -1.122", "H -1.251 2.647 -2.232", "H 0.289 -0.232 -0.569", "H -1.994 -0.409 0.961", "H -0.116 -2.252 0.593", "H 0.294 -3.224 -0.844", "H -2.126 -3.204 -0.451", "H -1.714 -2.504 -2.027", "H -2.235 -0.364 -1.197", "H -3.405 -1.310 -0.574", "H 2.746 2.241 -0.879", "H 1.628 1.548 -0.014", "H 3.713 -1.291 0.191", "H 3.197 0.046 -0.419", "H -1.124 -0.678 -3.996", "H -0.787 0.553 -3.106"], "saddle 1": ["C -0.052 -2.383 2.224", "Si -0.562 -1.240 0.836", "O -2.045 -0.421 0.878", "O 0.603 -0.732 -0.251", "O -1.178 -2.428 -0.254", "Si -2.579 -2.757 -1.007", "O -0.176 0.080 -2.728", "N 2.418 1.204 0.031", "C 1.949 2.507 -0.467", "C 1.076 3.239 0.541", "N -0.175 2.519 0.852", "O 0.014 0.315 2.045", "O -2.201 1.410 -1.312", "O 2.020 -2.713 -1.521", "H 0.923 -2.103 2.653", "H -0.792 -2.329 3.040", "H 0.002 -3.428 1.885", "H -2.115 0.245 1.577", "H 1.261 0.013 -0.022", "H -3.011 -1.667 -1.923", "H -2.393 -3.987 -1.823", "H -3.692 -3.013 -0.051", "H -0.520 -0.672 -3.230", "H 0.118 -0.300 -1.861", "H 3.125 0.830 -0.606", "H 2.887 1.319 0.933", "H 2.789 3.178 -0.720", "H 1.381 2.337 -1.396", "H 1.629 3.380 1.484", "H 0.850 4.240 0.140", "H -0.721 2.335 0.000", "H -0.769 3.102 1.447", "H -0.025 1.354 1.499", "H 0.903 0.213 2.415", "H -1.543 1.002 -1.918", "H -2.259 0.764 -0.578", "H 1.488 -2.016 -1.066", "H 1.375 -3.399 -1.746"], "intermediate 1": ["C -0.161 -2.295 2.355", "Si -0.522 -1.298 0.795", "O -2.049 -0.582 0.503", "O 0.708 -1.071 -0.340", "O -1.103 -2.746 -0.096", "Si -0.370 -3.926 -0.929", "O 0.037 -0.517 -2.901", "N 2.435 1.066 -0.406", "C 1.984 2.250 -1.149", "C 1.091 3.156 -0.318", "N -0.193 2.514 0.068", "O -0.129 0.298 1.622", "O -1.897 1.117 -1.747", "O -2.035 1.427 3.167", "H 0.501 -1.781 3.069", "H -1.115 -2.490 2.876", "H 0.277 -3.277 2.116", "H -2.630 -1.232 0.081", "H 1.285 -0.258 -0.238", "H -0.063 -3.535 -2.335", "H 0.912 -4.366 -0.307", "H -1.265 -5.115 -0.993", "H -0.281 -1.315 -3.350", "H 0.289 -0.819 -1.988", "H 3.139 0.570 -0.956", "H 2.905 1.350 0.458", "H 2.827 2.874 -1.498", "H 1.440 1.913 -2.046", "H 1.599 3.460 0.609", "H 0.855 4.062 -0.891", "H -0.743 2.179 -0.754", "H -0.787 3.177 0.576", "H -0.074 1.664 0.697", "H 0.690 0.254 2.133", "H -1.272 0.580 -2.288", "H -2.053 0.549 -0.959", "H -2.881 1.185 2.763", "H -1.352 0.977 2.600"], "saddle 2": ["C 2.077 1.363 -2.432", "Si 1.466 1.369 -0.667", "O 1.501 -0.045 0.194", "O 0.358 2.559 -0.223", "O -0.458 0.544 -1.499", "Si -0.993 0.255 -2.990", "O 1.352 0.247 2.850", "N -1.966 -0.579 0.389", "C -2.099 -2.043 0.164", "C -0.827 -2.806 0.495", "N 0.305 -2.408 -0.352", "O 0.304 2.897 2.561", "O 2.785 2.045 0.190", "O -1.302 -0.270 3.147", "H 1.450 2.003 -3.072", "H 2.053 0.346 -2.853", "H 3.112 1.732 -2.494", "H 0.962 -0.850 -0.097", "H -0.501 2.321 -0.612", "H -2.392 -0.277 -2.959", "H -1.025 1.470 -3.860", "H -0.181 -0.762 -3.729", "H 2.092 -0.171 3.313", "H 1.498 0.089 1.877", "H -1.296 -0.122 -0.319", "H -1.665 -0.382 1.369", "H -2.919 -2.412 0.795", "H -2.384 -2.196 -0.888", "H -1.066 -3.880 0.401", "H -0.552 -2.628 1.547", "H 1.107 -3.008 -0.148", "H 0.081 -2.569 -1.338", "H 0.284 2.850 1.579", "H 0.719 2.048 2.813", "H 2.995 2.957 -0.055", "H -2.874 -0.120 0.261", "H -0.326 -0.114 3.134", "H -1.678 0.546 3.510"], "the products' complex": ["C 0.619 -2.146 3.286", "Si 0.439 -0.754 2.088", "O 1.507 -0.843 0.831", "O -1.083 -0.778 1.456", "O -1.398 1.056 -0.304", "Si -2.873 1.530 -0.765", "O 0.330 2.639 1.037", "N 0.549 1.085 -2.143", "C 0.541 -0.014 -3.147", "C 1.244 -1.275 -2.676", "N 0.641 -1.860 -1.468", "O 0.733 0.655 2.895", "O -3.327 -0.867 3.018", "O 2.606 1.406 -0.182", "H 0.457 -3.113 2.783", "H 1.629 -2.155 3.727", "H -0.112 -2.058 4.105", "H 1.139 -1.215 -0.057", "H -1.256 -0.069 0.736", "H -3.396 2.666 0.055", "H -2.888 1.992 -2.188", "H -3.882 0.432 -0.660", "H 1.171 2.445 0.578", "H -0.354 2.126 0.524", "H -0.214 0.981 -1.397", "H 0.366 1.983 -2.603", "H -0.511 -0.218 -3.398", "H 1.043 0.351 -4.053", "H 2.303 -1.052 -2.463", "H 1.226 -1.977 -3.527", "H -0.375 -1.923 -1.568", "H 0.971 -2.821 -1.358", "H 0.608 1.469 2.343", "H 1.458 1.179 -1.648", "H -3.322 -0.050 3.538", "H -2.503 -0.820 2.473", "H 2.341 0.560 0.264", "H 3.572 1.453 -0.131"]}, "run_times": ["search by a learned potential (OrbMol-v2) plus a model of solvation (38 atoms): 1,043 s on 32 vCPUs (Intel Xeon).", "convergence of saddles, with the descents to their ends, by B3LYP-D4 in C-PCM water, in PySCF, 4 runs (38 atoms): 906 to 1,986 s each on 16 vCPUs (AMD EPYC).", "relaxation of the lowest candidates by B3LYP-D4 in C-PCM water, in PySCF, 3 runs (38 atoms): 699 to 1,429 s each on 16 vCPUs (AMD EPYC, Intel Xeon).", "vibrations by B3LYP-D4 in C-PCM water, in PySCF, 5 runs (38 atoms): 1,005 to 1,524 s each on 32 vCPUs (AMD EPYC).", "search by a learned potential (OrbMol-v2) plus a model of solvation, 3 runs (11 to 24 atoms): 84 to 1,442 s each on 16 vCPUs (AMD EPYC, Intel Xeon).", "relaxation of the lowest candidates by B3LYP-D4 in C-PCM water, in PySCF, 4 runs (3 to 14 atoms): 17 to 193 s each on 4 vCPUs (AMD EPYC).", "vibrations by B3LYP-D4 in C-PCM water, in PySCF, 4 runs (3 to 14 atoms): 7 to 393 s each on 4 vCPUs (AMD EPYC).", "relaxation of the lowest candidates by B3LYP-D4 in C-PCM water, in PySCF (24 atoms): 288 s on 8 vCPUs (Intel Xeon).", "vibrations by B3LYP-D4 in C-PCM water, in PySCF (24 atoms): 399 s on 16 vCPUs (AMD EPYC).", "search by a learned potential (OrbMol-v2) plus a model of solvation, 2 runs (3 to 6 atoms): 10 to 18 s each on 4 vCPUs (AMD EPYC).", "def2-TZVPD single points in PySCF, in four functionals in SMD water, and in ωB97M-V also in C-PCM and a vacuum, 5 runs (38 atoms): 1,084 to 1,421 s each on 8 vCPUs (AMD EPYC, Intel Xeon).", "def2-TZVPD single points in PySCF, in four functionals in SMD water, and in ωB97M-V also in C-PCM and a vacuum, 5 runs (3 to 24 atoms): 18 to 461 s each on 4 vCPUs (AMD EPYC)."]}